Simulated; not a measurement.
{"material": "amorphous Ge₃₀Se₅₂S₁₈", "family": "selector and phase-change alloys", "design": {"base": "Se", "second": "Ge", "second_percent": 30, "third": "S", "third_percent": 18, "fourth": null, "fourth_percent": 0}, "nominal_atomic_percent": {"Ge": 30.0, "S": 18.0, "Se": 52.0}, "method": "One cell of this glass, which learned potentials quenched from the melt and DFT then relaxed. One cell's values scatter about the glass's. The melts were cooled under a load, which was chosen to bring six trial glasses near their measured densities. So fast a quench leaves more disorder than a real glass has, and the composition may really crystallise or unmix. VASP then calculated the cells in r²SCAN+rVV10 at one k-point, without spin. A cell counts as relaxed if no force is over 0.15 eV/Å. A learned potential proposes how the ions follow a strain or a field, and directions in which it slides are pinned. That can leave one cell's modulus a fifth too high. The moduli are Voigt's averages, an upper bound. Neighbours are counted within 0.4 Å of the sum of their covalent radii but not across four-membered rings, and their means are over the atoms. The mean bond length averages each kind of bond's median. The formation energy is from the elements' crystals and molecules, whose runs had their own cutoff and k-meshes, with no correction. The electrons' responses are plain r²SCAN's. The spectrum is of independent electrons on a finer mesh, with the empty bands raised by HSE06's shift. Tauc's line is fitted where α is 100,000 to 400,000 per cm. The index is at 1550 nm, from that spectrum alone. The index leaves out the defects' absorption, below the Tauc gap or under 0.25 eV in r²SCAN. A nearly gapless cell's index can be a fifth from the others'.", "check_against_measurements": {"summary": "Against measurements on chalcogenide films and glasses, this method's mean error, and its root-mean-square error in a change, were: density 3% low and 4% (32 cases, and 1 with no value); Young's modulus 14% low and 20% (32 cases); index 7% high and 11% (18 cases); dielectric constant κ 4% high and 24% (8 cases, and 2 with no value); Tauc gap 22% low and 29% (27 cases). Over amorphous materials of all sorts, they were 1% high and 2% for 50 bond lengths, and 1% high and 13% for 53 coordination numbers. Between like materials the Tauc gap did no better than predicting no change. There were too few cases to judge dielectric constant κ. No formation energy or thermal conductivity was compared.", "properties": {"density": {"bar": "met", "least_change_taken_as_resolved": "10%"}, "Young's modulus": {"bar": "missed, with an error in a change of 20%, against a bar of 13% and 44% for predicting no change", "least_change_taken_as_resolved": "22%"}, "refractive index": {"bar": "missed, with an error in a change of 11%, against a bar of 3.5% and 22% for predicting no change", "least_change_taken_as_resolved": "13%"}, "mean bond length": {"bar": "missed, with an error in a change of 2.7% among films, against a bar of 2% and 22% for predicting no change", "least_change_taken_as_resolved": "4%"}, "mean coordination number": {"bar": "missed, with an error in a change of 13% (15% among films), against a bar of 10% and 69% for predicting no change", "least_change_taken_as_resolved": "17%"}}, "failed": {"Tauc gap, between like materials": "an error in a change of 29%, against a bar of 9% and 24% for predicting no change"}}, "atoms_in_the_cell": {"Ge": 30, "S": 18, "Se": 52}, "density_g_per_cm3": 3.774, "youngs_modulus_gpa": 15.34, "mean_coordination": 2.58, "mean_bond_length_angstrom": 2.337, "formation_energy_ev_per_atom": -0.208, "static_dielectric_constant": 7.152, "refractive_index": 2.302, "tauc_gap_ev": 2.01, "bulk_modulus_gpa": 11.717, "shear_modulus_gpa": 5.984, "electronic_dielectric_constant": 5.293, "hse06_gap_between_levels_at_gamma_ev": 2.294, "failures": [], "structure_from_the_learned_potential": {"cubic_cell_side_angstrom": 14.382, "positions_angstrom": {"Ge": [[13.898, 13.494, 9.579], [11.914, 4.271, 13.524], [1.111, 7.925, 4.363], [13.751, 13.44, 2.661], [4.299, 3.24, 13.29], [10.192, 8.902, 3.62], [1.832, 9.615, 11.595], [8.006, 14.027, 9.159], [6.974, 8.508, 1.939], [4.968, 12.502, 3.793], [7.345, 2.265, 7.939], [12.239, 6.087, 8.565], [13.663, 5.23, 6.137], [13.178, 10.114, 12.224], [5.852, 4.689, 5.953], [13.274, 9.877, 2.176], [9.624, 8.42, 8.975], [11.763, 1.944, 1.109], [0.75, 1.318, 10.949], [6.465, 7.198, 8.276], [0.332, 1.866, 7.559], [10.595, 11.864, 10.027], [6.061, 5.028, 1.487], [6.225, 11.658, 0.525], [9.423, 6.23, 1.013], [5.481, 0.45, 13.4], [2.189, 14.28, 5.109], [3.056, 10.769, 5.324], [8.286, 13.071, 12.445], [4.725, 8.954, 9.927]], "S": [[6.909, 12.845, 10.701], [0.396, 5.795, 4.3], [6.72, 6.742, 6.13], [4.553, 1.77, 0.578], [0.802, 11.207, 12.688], [8.221, 7.927, 0.223], [13.039, 0.533, 11.049], [11.774, 8.088, 9.373], [11.077, 10.306, 2.094], [5.883, 6.805, 2.814], [0.101, 11.619, 1.536], [1.034, 0.424, 3.236], [9.094, 9.419, 7.02], [13.509, 14.345, 7.556], [10.718, 2.384, 13.547], [5.305, 9.731, 1.131], [0.863, 2.974, 9.453], [6.296, 9.439, 8.433]], "Se": [[1.096, 1.871, 13.228], [8.9, 3.145, 6.414], [7.255, 3.213, 4.736], [3.369, 8.268, 12.848], [1.811, 13.746, 10.101], [13.743, 9.524, 4.478], [12.908, 11.311, 9.585], [8.354, 6.517, 9.558], [4.44, 6.652, 9.369], [2.07, 3.976, 13.056], [11.595, 4.228, 9.921], [10.377, 1.73, 3.07], [8.543, 1.827, 9.927], [7.964, 9.653, 3.734], [2.524, 8.591, 6.159], [12.856, 14.301, 0.64], [0.197, 6.128, 8.109], [10.275, 13.795, 3.245], [13.267, 4.463, 11.571], [0.015, 8.219, 11.113], [2.903, 10.396, 9.618], [8.284, 4.18, 1.37], [10.559, 6.615, 3.093], [3.012, 11.384, 3.015], [7.804, 0.593, 13.748], [8.238, 11.152, 13.805], [0.6, 7.102, 13.985], [13.225, 2.908, 6.057], [4.405, 0.31, 4.392], [4.549, 12.656, 13.534], [4.635, 3.554, 2.815], [10.561, 13.313, 11.907], [10.64, 6.231, 13.366], [13.076, 8.105, 0.555], [1.834, 6.116, 1.374], [4.813, 1.734, 11.514], [9.383, 9.979, 10.766], [1.56, 12.324, 6.324], [6.498, 0.108, 7.418], [5.362, 11.185, 5.733], [11.38, 5.891, 6.368], [2.403, 8.143, 2.387], [3.887, 4.863, 4.619], [6.783, 13.01, 2.38], [9.812, 12.923, 8.096], [10.986, 9.494, 5.833], [2.463, 1.653, 6.656], [5.498, 3.749, 8.111], [13.008, 3.973, 1.23], [5.441, 9.159, 12.158], [12.192, 13.202, 4.444], [5.451, 5.294, 13.565]]}}, "structure_relaxed_by_dft": {"cubic_cell_side_angstrom": 14.454, "positions_angstrom": {"Ge": [[13.897, 13.578, 9.617], [11.964, 4.277, 13.593], [1.132, 7.97, 4.392], [13.801, 13.466, 2.714], [4.303, 3.25, 13.36], [10.201, 8.932, 3.617], [1.846, 9.656, 11.672], [8.053, 14.123, 9.203], [6.992, 8.539, 1.892], [5.001, 12.581, 3.781], [7.426, 2.323, 7.993], [12.3, 6.173, 8.645], [13.804, 5.3, 6.241], [13.267, 10.191, 12.342], [5.919, 4.707, 5.959], [13.339, 9.901, 2.217], [9.648, 8.499, 8.973], [11.864, 1.967, 1.156], [0.733, 1.301, 11.009], [6.493, 7.232, 8.279], [0.379, 1.86, 7.626], [10.626, 11.911, 10.081], [6.089, 5.042, 1.483], [6.25, 11.709, 0.501], [9.433, 6.243, 0.976], [5.503, 0.438, 13.456], [2.196, 14.329, 5.136], [3.088, 10.833, 5.324], [8.313, 13.117, 12.48], [4.724, 8.971, 9.952]], "S": [[6.93, 12.921, 10.725], [0.491, 5.812, 4.393], [6.735, 6.79, 6.121], [4.615, 1.779, 0.577], [0.83, 11.239, 12.821], [8.22, 7.93, 0.163], [13.058, 0.586, 11.074], [11.799, 8.183, 9.44], [11.13, 10.323, 2.11], [5.908, 6.832, 2.798], [0.08, 11.651, 1.558], [0.996, 0.419, 3.29], [9.116, 9.54, 7.031], [13.566, 14.443, 7.582], [10.772, 2.378, 13.677], [5.314, 9.776, 1.099], [0.921, 2.969, 9.527], [6.293, 9.475, 8.437]], "Se": [[1.112, 1.834, 13.284], [8.985, 3.25, 6.495], [7.39, 3.274, 4.76], [3.385, 8.278, 12.883], [1.743, 13.758, 10.172], [13.787, 9.522, 4.518], [12.948, 11.372, 9.636], [8.42, 6.554, 9.526], [4.479, 6.657, 9.398], [2.054, 3.957, 13.171], [11.654, 4.278, 9.973], [10.535, 1.789, 3.141], [8.573, 1.847, 10.017], [7.982, 9.736, 3.661], [2.562, 8.658, 6.17], [12.948, 14.38, 0.693], [0.202, 6.218, 8.243], [10.343, 13.918, 3.29], [13.324, 4.353, 11.629], [14.441, 8.287, 11.225], [2.893, 10.431, 9.679], [8.306, 4.172, 1.255], [10.436, 6.608, 3.121], [3.046, 11.47, 3.015], [7.837, 0.581, 13.77], [8.263, 11.199, 13.844], [0.593, 7.169, 14.1], [13.378, 2.97, 6.136], [4.404, 0.316, 4.383], [4.58, 12.707, 13.566], [4.72, 3.538, 2.842], [10.593, 13.369, 11.958], [10.714, 6.256, 13.432], [13.125, 8.091, 0.652], [1.852, 6.172, 1.398], [4.824, 1.736, 11.578], [9.349, 10.047, 10.769], [1.568, 12.356, 6.329], [6.608, 0.16, 7.408], [5.4, 11.264, 5.728], [11.515, 5.964, 6.417], [2.442, 8.188, 2.426], [3.936, 4.831, 4.647], [6.806, 13.094, 2.34], [9.875, 13.022, 8.16], [10.993, 9.541, 5.83], [2.518, 1.569, 6.753], [5.546, 3.786, 8.134], [13.11, 4.01, 1.211], [5.454, 9.175, 12.182], [12.234, 13.238, 4.487], [5.412, 5.328, 13.648]]}}, "run_times": ["melt and quench on a learned NEP in LAMMPS, and an anneal on PET-MAD-S 1.6, 6 runs (100 atoms): 994 to 1,349 s each on 4 vCPUs (AMD EPYC).", "r²SCAN+rVV10 relaxation in VASP, 6 runs (100 atoms): 357 to 2,075 s each on 16 vCPUs (AMD EPYC).", "r²SCAN response to a field in VASP, 4 runs (100 atoms): 1,412 to 3,936 s each on 16 vCPUs (AMD EPYC, Intel Xeon).", "r²SCAN+rVV10 force constants in VASP, 4 runs (100 atoms): 561 to 956 s each on 16 vCPUs (AMD EPYC, Intel Xeon).", "r²SCAN+rVV10 elastic constants in VASP, 6 runs (100 atoms): 943 to 1,672 s each on 16 vCPUs (AMD EPYC).", "HSE06 levels in VASP, 4 runs (100 atoms): 237 to 318 s each on 16 vCPUs (AMD EPYC).", "r²SCAN optical spectrum in VASP, 4 runs (100 atoms): 472 to 856 s each on 16 vCPUs (AMD EPYC, Intel Xeon)."]}